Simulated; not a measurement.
{"formula": "CsLiMoBr6", "space_group": "C2", "property": "electric field gradients and quadrupole couplings", "method": {"name": "r²SCAN+U+rVV10 (U = 2.7 eV on Mo)", "program": "dft", "known_error": "In our tests on 74 crystals, none a known magnet or with a U, 83 quadrupole couplings lay typically 10% from the measured ones, but small ones can be far off, and in four salts with nearly degenerate d orbitals Fe's Mössbauer splittings were mostly 1.6 to 3 times too large."}, "notes": ["The gradients are for atoms at rest. Vzz is the tensor's principal value of largest size. A coupling is the size of eQVzz/h, for the isotope's tabulated quadrupole moment Q (Stone, IAEA, INDC(NDS)-0833, 2021). A site's number counts its element's sites in the structure's order.", "The gradients are those of the magnetic state, whose order, uneven filling of the orbitals or slight distortion can give a site a gradient or an asymmetry that the structure's symmetry forbids. Where it makes a site's atoms differ, the largest is given. An NQR line leaves out the hyperfine field of that order, which would split it.", "The remaining notes are on the crystal's structure and ground state.", "r²SCAN+U+rVV10 can choose the wrong magnetic order, or give one to a crystal that really has none.", "With a U, an order of the d orbitals can distort a crystal far more than it really does."], "caution": "The crystal's structure or ground state is in some doubt; see the notes after the results.", "structure": {"cell": {"a": 6.815, "b": 11.609, "c": 8.117, "beta": 91.17}, "sites": [["Cs", "2a", 0, 0, 0], ["Li", "2b", 0, 0.6744, 0.5], ["Mo", "2b", 0, 0.3313, 0.5], ["Br", "4c", 0.1402, 0.4952, 0.6792], ["Br", "4c", 0.1753, 0.1871, 0.6828], ["Br", "4c", 0.1965, 0.8232, 0.687]], "relaxed_in": "r²SCAN+U+rVV10 (U = 2.7 eV on Mo)", "starting_structure": "a calculated one from the Alexandria database"}, "values": {"sites": {"Cs": {"Vzz_1e21_V_per_m2": -6.5, "asymmetry": 0.13, "isotope": "133Cs", "quadrupole_coupling_size_MHz": 0.539, "highest_NQR_line_MHz": 0.115}, "Li": {"Vzz_1e21_V_per_m2": 0.026, "asymmetry": 0.46, "isotope": "7Li", "quadrupole_coupling_size_MHz": 0.025, "highest_NQR_line_MHz": 0.013}, "Mo": {"Vzz_1e21_V_per_m2": -13.5, "asymmetry": 0.09, "isotope": "95Mo", "quadrupole_coupling_size_MHz": 7.17, "highest_NQR_line_MHz": 2.15}, "Br1": {"Vzz_1e21_V_per_m2": 28.6, "asymmetry": 0.41, "Vzz_axis": "towards a neighbouring Mo", "isotope": "79Br", "quadrupole_coupling_size_MHz": 213, "highest_NQR_line_MHz": 110}, "Br2": {"Vzz_1e21_V_per_m2": 24.0, "asymmetry": 0.48, "Vzz_axis": "towards a neighbouring Mo", "isotope": "79Br", "quadrupole_coupling_size_MHz": 179, "highest_NQR_line_MHz": 92.9}, "Br3": {"Vzz_1e21_V_per_m2": 28.1, "asymmetry": 0.21, "Vzz_axis": "towards a neighbouring Mo", "isotope": "79Br", "quadrupole_coupling_size_MHz": 210, "highest_NQR_line_MHz": 106}}}, "ground_state": {"method": "r²SCAN+U+rVV10", "program": "dft", "energy_above_hull_meV_per_atom": 94, "magnetic_order": "ferromagnetic", "kind_of_order_is_decided_in_this_method": false}, "notes_on_the_results": {"notes": ["By Löwdin's projections, Br1's p orbital along the axis of Vzz holds 1.63 electrons, and the two across it 1.89 each on average; Br2's p orbital along the axis of Vzz holds 1.64 electrons, and the two across it 1.86 each on average; Br3's p orbital along the axis of Vzz holds 1.64 electrons, and the two across it 1.90 each on average. These counts move charge from anions to cations, so they compare only between sites with like neighbours, and to about 0.03 electron. In our tests such counts followed large changes of a gradient, but not always those of about 10%.", "The remaining notes are on the crystal's structure and ground state.", "The crystal's relaxation began in space group P312 with 9 atoms in the primitive cell, and didn't keep that symmetry.", "The magnetic order is undecided, since the lowest states are too close to rank with confidence.", "The gap depends on the order: in r²SCAN+U+rVV10 and on the same k-points, another state, with opposed spins and no net moment, has a gap that is 0.08 eV wider.", "The electrons with a U may settle in several states, and this is the lowest that a search found in this cell.", "The gap in r²SCAN+U+rVV10 may be too narrow, but a U on Mo or W can also open a gap in a crystal that is really a metal."]}, "run_times": {"this_property": ["r²SCAN+U+rVV10 single point with electric field gradients (9 atoms, 144 k-points, spin-polarised): 22 s on 16 vCPUs (Intel Xeon).", "r²SCAN+U+rVV10 single point (9 atoms, 144 k-points, spin-polarised): 57 s on 16 vCPUs (Intel Xeon).", "Together these used 21 vCPU-minutes."]}}